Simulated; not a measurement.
{"formula": "CaTiF6", "space_group": "R-3", "property": "relaxed structure and formation energy", "method": {"name": "r²SCAN", "program": "dft", "known_error": "On oxides and halides in our tests, it missed measured formation enthalpies by 0.07 eV per atom and volumes by 1% on average. Its competing phases and elements may have used any of our builds. Put on one zero, their energies agreed within 0.13 meV per atom in nine of ten, but about one magnetic run in fifty ended in another state."}, "notes": ["DFT took every step of the relaxation. No distortion of lower symmetry was looked for, except any that an order of spins or orbitals brings, so the crystal may be unstable against one.", "The hull is built from a list of measured and predicted phases of these elements, in the same method. Most of those were relaxed by a learned potential and then loosely by DFT, which in a few left the potential's cell as it was.", "In our tests the cohesive energies of 22 transition metals missed by 0.4 eV per atom on average, and a compound carries its elements' errors in proportion.", "The formation energy is relative to fcc Ca, ω-Ti (lower in r²SCAN than its usual form) and F₂ molecules.", "The gap of a halide in r²SCAN is typically 25 to 35% too narrow, by our tests."], "caution": "Some of these results are doubtful; see the notes after them.", "structure": {"cell": {"a": 5.607, "c": 14.316}, "sites": [["Ca", "3a", 0, 0, 0], ["Ti", "3b", 0, 0, 0.5], ["F", "18f", 0.102, 0.3665, 0.0912]], "relaxed_in": "r²SCAN", "before_relaxation": {"source": "a calculated one from the Open Quantum Materials Database", "space_group": "R-3", "cell": {"a": 5.008, "c": 13.806}, "sites": [["Ca", "3a", 0, 0, 0], ["Ti", "3b", 0, 0, 0.5], ["F", "18f", 0.011, 0.3752, 0.089]]}}, "values": {"formation_energy_eV_per_atom": -3.914, "energy_above_hull_meV_per_atom": 0, "cohesive_energy_eV_per_atom": 5.42, "band_gap_eV": 5.5, "gap_is_direct": true, "least_direct_gap_eV": 5.5, "density_g_per_cm3": 2.58, "volume_Å3_per_atom": 16.24, "magnetic_order": "none", "dimensions_of_bonding": 3, "is_polar": false, "nearest_neighbours_Å": {"Ti–F": 1.87, "Ca–F": 2.25}, "neighbours": {"Ca": "6 F at 2.25 Å [CaF₆ octahedron]", "Ti": "6 F at 1.87 Å [TiF₆ octahedron]", "F": "1 Ti at 1.87 Å and 1 Ca at 2.25 Å"}, "lowest_mixture_of_other_formulas": [{"formula": "CaTi2F10", "space_group": "Pban", "share_of_atoms": 0.812, "formation_energy_eV_per_atom": -3.811, "structure_is_from": "our own calculations"}, {"formula": "CaF2", "space_group": "Fm-3m", "share_of_atoms": 0.188, "formation_energy_eV_per_atom": -4.245, "structure_is_from": "the Materials Project"}], "energy_above_that_mixture_meV_per_atom": -22}, "measured": ["Measured on CaTiF6 (R-3m): volume 16.99 Å³/atom (diffraction)."], "notes_on_the_results": {"notes": ["The crystal's relaxation moved far from the starting structure.", "Through its 6 F, Ca shares corners with 6 Ti. Through its 6 F, Ti shares corners with 6 Ca.", "Another structure of this formula, one from the Materials Project in space group Fm-3m, is level with the crystal, and its volume is about 8% larger.", "No moments survive from a start with parallel spins.", "The band gap is direct, at the zone-boundary point k = (0, 0.5, 1). The valence bands are as high at Γ, to within 0.01 eV. Here k is in the reciprocal axes of the conventional cell."]}, "run_times": {"relaxation_and_ground_state": ["The learned potential PET-MAD, first guess at the structure, which DFT may not use (8 atoms): 16 s on 4 vCPUs (AMD EPYC).", "r²SCAN single point, 4 runs (8 atoms): from 6 s (98 k-points, spin-polarised) to 11 s (7×7×7 k-mesh) on 4 vCPUs, summing to 34 s.", "r²SCAN relaxation, 4 runs (8 atoms, 4×4×4 k-mesh): from 5 s (2 steps) to 10 s (9 steps) on 4 vCPUs (AMD EPYC), summing to 27 s.", "r²SCAN single point with band energies, 2 runs (8 atoms, 4×4×4 k-mesh): 7 s (bands at 14 k-points) and 9 s (bands at 89 k-points) on 4 vCPUs (AMD EPYC).", "Together these used 6.2 vCPU-minutes."]}}